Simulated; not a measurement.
{"formula": "CaB8O11(OH)4", "space_group": "P2_1", "property": "relaxed structure and formation energy", "method": {"name": "r²SCAN", "program": "dft", "known_error": "On oxides and halides in our tests, it missed measured formation enthalpies by 0.07 eV per atom and volumes by 1% on average. Its competing phases and elements may have used any of our builds. Put on one zero, their energies agreed within 0.13 meV per atom in nine of ten, but about one magnetic run in fifty ended in another state."}, "notes": ["The hull is built from a list of measured and predicted phases of these elements, in the same method. Most of those were relaxed by a learned potential and then loosely by DFT, which in a few left the potential's cell as it was.", "A label such as H1 counts that element's sites, in the structure's order.", "The formation energy is relative to fcc Ca, H₂ molecules, α-rhombohedral B and O₂ molecules.", "Our list of phases has no other structure of this formula, so none was compared.", "The gap in r²SCAN is typically 20 to 30% too narrow, by our tests."], "values": {"formation_energy_eV_per_atom": -2.362, "energy_above_hull_meV_per_atom": 0, "cohesive_energy_eV_per_atom": 6.06, "band_gap_eV": 6.1, "gap_is_direct": true, "least_direct_gap_eV": 6.1, "density_g_per_cm3": 2.14, "volume_Å3_per_atom": 10.28, "magnetic_order": "none", "dimensions_of_bonding": 3, "is_polar": true, "nearest_neighbours_Å": {"H–O": 0.98, "B–O": 1.36, "Ca–O": 2.48}, "neighbours": {"Ca": "9 O at 2.48 to 2.65 Å", "H1 and H2": "1 O at 0.98 Å, facing 1 O at 1.83 to 1.90 Å (O–H···O 166 to 180°)", "H3 and H4": "1 O at 0.99 to 1.00 Å, facing 1 O at 1.57 to 1.66 Å (O–H···O 174 to 175°)", "B1, B2, B6, B7 and B8": "3 O at 1.36 to 1.38 Å", "B3, B4 and B5": "4 O at 1.44 to 1.52 Å", "O1, O2, O4, O5, O6 and O7": "2 B at 1.36 to 1.45 Å (119 to 126° apart) and 1 Ca at 2.48 to 2.65 Å", "O3": "3 B (2 at 1.51 and 1 at 1.52 Å)", "O8, O13 and O14": "1 H at 0.98 to 1.00 Å, 1 B at 1.36 to 1.38 Å and 1 Ca at 2.51 to 2.64 Å", "O9, O10, O11 and O12": "2 B at 1.36 to 1.47 Å (122 to 130° apart)", "O15": "1 H at 0.98 Å and 1 B at 1.37 Å"}, "lowest_mixture_of_other_formulas": [{"formula": "Ca2B10O16[B(OH)3](OH)2·H2O", "space_group": "P2_1", "share_of_atoms": 0.375, "formation_energy_eV_per_atom": -2.336}, {"formula": "HBO2", "space_group": "P2_1/c", "share_of_atoms": 0.321, "formation_energy_eV_per_atom": -2.009, "structure_is_from": "the Materials Project"}, {"formula": "CaB6O10", "space_group": "P2_1/c", "share_of_atoms": 0.304, "formation_energy_eV_per_atom": -2.732, "structure_is_from": "the Materials Project"}], "energy_above_that_mixture_meV_per_atom": -11}, "measured": ["Measured at 120 K: a = 7.481 Å, b = 8.269 Å, c = 9.859 Å and β = 108.76° (Wiggin and Weller, Acta Crystallographica E, 2005; COD 2207226). The relaxed volume is 0.3% smaller. In the measured cell, the relaxed fractional coordinates put every atom but H within 0.12 Å of its measured place, and every H within 0.18 Å. A measured place of H is often rough, above all where it was found with X-rays, which hardly see H and put it too near the atom that it is bonded to.", "Measured: volume 10.31 Å³/atom (120 K, diffraction)."], "structure": {"cell": {"a": 7.446, "b": 8.321, "c": 9.778, "beta": 108.06}, "sites": [["Ca", "2a", 0.0987, 0.0011, 0.2777], ["H", "2a", 0.3272, 0.5241, 0.906], ["H", "2a", 0.373, 0.5293, 0.1782], ["H", "2a", 0.3645, 0.05, 0.5692], ["H", "2a", 0.3643, 0.0136, 0.1026], ["B", "2a", 0.013, 0.3329, 0.4869], ["B", "2a", 0.0375, 0.3428, 0.0193], ["B", "2a", 0.0816, 0.0925, 0.9029], ["B", "2a", 0.0872, 0.0922, 0.6428], ["B", "2a", 0.1267, 0.3785, 0.2822], ["B", "2a", 0.3848, 0.0825, 0.8492], ["B", "2a", 0.4053, 0.4802, 0.7308], ["B", "2a", 0.4159, 0.4716, 0.48], ["O", "2a", -0.0003, 0.2479, 0.6024], ["O", "2a", 0.0162, 0.2567, 0.8971], ["O", "2a", 0.0103, 0.0193, 0.7549], ["O", "2a", 0.0195, 0.9992, 0.0044], ["O", "2a", 0.0531, 0.9866, 0.5204], ["O", "2a", 0.0752, 0.2705, 0.3804], ["O", "2a", 0.1096, 0.2828, 0.1547], ["O", "2a", 0.2746, 0.5097, 0.8017], ["O", "2a", 0.2892, 0.0858, 0.9473], ["O", "2a", 0.2938, 0.106, 0.7069], ["O", "2a", 0.3175, 0.443, 0.3399], ["O", "2a", 0.3328, 0.4523, 0.5862], ["O", "2a", 0.4008, 0.0239, 0.4827], ["O", "2a", 0.4039, 0.9769, 0.2048], ["O", "2a", 0.4248, 0.5527, 0.1001]], "relaxed_in": "r²SCAN", "before_relaxation": {"source": "a measured one from the Crystallography Open Database", "space_group": "P2_1", "cell": {"a": 7.481, "b": 8.269, "c": 9.859, "beta": 108.76}, "sites": [["Ca", "2a", 0.102, 0, 0.2783], ["H", "2a", 0.309, 0.5292, 0.891], ["H", "2a", 0.37, 0.5232, 0.173], ["H", "2a", 0.373, 0.0462, 0.56], ["H", "2a", 0.38, 0.0092, 0.119], ["B", "2a", 0.0087, 0.3312, 0.4852], ["B", "2a", 0.0329, 0.341, 0.0194], ["B", "2a", 0.0905, 0.0919, 0.905], ["B", "2a", 0.0944, 0.0922, 0.6449], ["B", "2a", 0.1213, 0.3788, 0.2811], ["B", "2a", 0.3931, 0.0906, 0.8517], ["B", "2a", 0.3965, 0.4857, 0.728], ["B", "2a", 0.4092, 0.4787, 0.4784], ["O", "2a", 0.0001, 0.2464, 0.6025], ["O", "2a", 0.0179, 0.2558, 0.8969], ["O", "2a", 0.0214, 0.017, 0.7575], ["O", "2a", 0.0296, 0.9964, 0.0061], ["O", "2a", 0.0652, 0.9842, 0.5245], ["O", "2a", 0.0744, 0.2692, 0.3808], ["O", "2a", 0.1069, 0.2814, 0.1547], ["O", "2a", 0.2669, 0.5152, 0.7989], ["O", "2a", 0.2977, 0.0901, 0.9497], ["O", "2a", 0.3015, 0.113, 0.7095], ["O", "2a", 0.3108, 0.4486, 0.3382], ["O", "2a", 0.3224, 0.461, 0.5828], ["O", "2a", 0.4079, 0.0295, 0.4825], ["O", "2a", 0.4118, 0.9791, 0.2085], ["O", "2a", 0.4152, 0.5658, 0.0968]]}}, "notes_on_the_results": {"notes": ["DFT reaches this structure both by itself and after a learned potential has taken the relaxation's first steps. No distortion of lower symmetry was looked for, except any that an order of spins or orbitals brings, so the crystal may be unstable against one.", "Through its 9 O, Ca shares edges with 3 B, and corners with 9 B. Through its 3 to 4 O, each B shares an edge with 0 to 1 Ca, and corners with 0 to 2 Ca and 1 to 5 B (B–O–B 116 to 130°).", "The relaxed crystal is itself among the listed phases, one from the Materials Project, and the Materials Project or the COD lists a sample in its space group.", "No moments survive from a start with parallel spins.", "The band gap is direct, at Γ."]}, "run_times": {"relaxation_and_ground_state": ["The learned potential PET-MAD, first guess at the structure, which DFT may not use (56 atoms): 42 s on 4 vCPUs (AMD EPYC).", "r²SCAN single point, 3 runs (56 atoms): from 26 s (3×3×3 k-mesh, spin-polarised) to 33 s (72 k-points) on 16 vCPUs (AMD EPYC), summing to 89 s.", "r²SCAN relaxation, 2 runs (56 atoms): 15 s (12 k-points, 6 steps) and 41 s (3×3×3 k-mesh, 8 steps) on 16 vCPUs (AMD EPYC).", "r²SCAN single point with band energies, 2 runs (56 atoms, 3×3×3 k-mesh): 27 s (bands at 21 k-points) and 45 s (bands at 52 k-points) on 16 vCPUs (AMD EPYC).", "Together these used 61 vCPU-minutes."]}}